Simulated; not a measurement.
{"formula": "RbLiGa2H8", "space_group": "R-3", "property": "effective masses", "method": {"name": "r²SCAN without spin–orbit coupling or phonons, as the bare bands' conductivity masses, averaged over each edge's carriers at 300 K", "program": "The DFT code and BoltzTraP2 26.3.1", "known_error": "In our tests against HSE06 with spin–orbit coupling, r²SCAN's mean masses were 8% off for the electrons of 12 semiconductors and 13% off for the holes of nine, which were mostly too light."}, "notes": ["A carrier's mass is the harmonic mean over directions.", "The distance to the next band is the least at one k-point, among the states within 0.1 eV of the edge.", "Coordinates of k are in the reciprocal axes of the conventional cell.", "The remaining notes are on the crystal's structure and ground state.", "The gap in r²SCAN is typically 20 to 30% too narrow, by our tests."], "values": {"electron_mass_mₑ": 0.65, "electron_masses_by_direction_mₑ": {"in the ab plane": 0.56, "along c": 0.98}, "electron_density_of_states_mass_mₑ": 2.1, "effective_density_of_conduction_states_at_300_K_per_cm3": 7.7e+19, "conduction_bottom_at": "zone-boundary point k = (0, 0.5, 1)", "distance_to_the_next_conduction_band_eV": 0.35, "hole_mass_mₑ": 1.8, "hole_masses_by_direction_mₑ": {"in the ab plane": 2.0, "along c": 1.5}, "hole_density_of_states_mass_mₑ": 5.7, "effective_density_of_valence_states_at_300_K_per_cm3": 3.4e+20, "valence_top_at": "near k = (0, 0.17, 0.38)", "distance_to_the_next_valence_band_eV": 0.1}, "structure": {"cell": {"a": 4.967, "c": 23.315}, "sites": [["Rb", "3a", 0, 0, 0], ["Li", "3b", 0, 0, 0.5], ["Ga", "6c", 0, 0, 0.238], ["H", "6c", 0, 0, 0.3066], ["H", "18f", 0.0148, 0.3782, 0.8851]], "relaxed_in": "r²SCAN", "starting_structure": "a calculated one from the Alexandria database"}, "ground_state": {"method": "r²SCAN", "program": "dft", "energy_above_hull_meV_per_atom": 10, "magnetic_order": "none"}, "run_times": {"this_property": ["r²SCAN single point with band energies, 3 runs (12 atoms, 64 k-points): from 8 s (bands at 1 k-point) to 14 s (bands at 63 k-points) on 4 vCPUs (AMD EPYC), summing to 35 s.", "r²SCAN single point with band energies, 4 runs (12 atoms, 64 k-points): from 6 s (bands at 274 k-points) to 13 s (bands at 320 k-points) on 16 vCPUs (Intel Xeon), summing to 32 s.", "BoltzTraP2, band interpolation and Boltzmann transport (12 atoms, 7 bands, 619 irreducible k-points): 27 s on 4 vCPUs (AMD EPYC).", "Together these used 13 vCPU-minutes."]}}